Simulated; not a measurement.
{"film": "Mo3Si", "face": "Mo₃Si(110)", "precursor": "MoO2Cl2", "co_reactants": ["Si3H8"], "about": "A calculated cycle of thermal atomic layer deposition (ALD), in growth on one face of the film itself, so it says nothing of nucleation on another material. Its values are calculated, and use a measurement only where they say so. The precursor and the process may never have been tried, and volatility wasn't calculated. * marks an adsorbed species, (g) a gas and (s) a solid. Formulas show which atoms are joined, and no multiple bonds.", "caveat": "In rev-vdW-DF2's tests of this slab with Cl, CO and an adatom, a finer k-mesh than the energies' moved an energy of adsorption by up to 0.008 eV (0.5%), a wider cell (where the site was the same) by 0.005 eV (0.3%), and more held layers by 0.05 eV (3.1%), where the percentages are of those energies' mean size.", "series": ["Thermal ALD on Mo₃Si(110) with Si3H8, in which the metal's precursor changes", "Thermal ALD on Mo₃Si(110) from MoO2Cl2, in which the co-reactant changes", "Thermal ALD from MoO2Cl2 and Si3H8, in which the film or its face changes"], "conditions": "MoO2Cl2 at 10 Pa for 2 s, then Si3H8 at 100 Pa for 10 s, each followed by 5 s in vacuum.", "method": {"slab": "The slab was cut from the crystal at rev-vdW-DF2's lattice (a = 4.891 Å), and is 6.7 Å thick, with its lowest 44% of atoms held and Si outermost. In rev-vdW-DF2 it had the lowest surface energy of 15 endings of 5 low-index faces that aren't polar, each in its smallest cell, at chemical potentials midway between those of the film's equilibria with its two neighbouring solids.", "dft": "Plane-wave PAW DFT in our DFT code. Each adsorbed fragment and each step was calculated alone on a slab about 11 to 14 Å wide. Learned potentials proposed poses and paths, and rev-vdW-DF2 gave the structures and the adsorbates' harmonic vibrations. r²SCAN+rVV10, optB88-vdW and RPBE are single points on those. optB88-vdW is close kin to rev-vdW-DF2, so their agreement shows little. RPBE has no dispersion, and can leave a molecule unbound on those structures, which acts as a false barrier to its landing, so its kinetics means little for bulky precursors.", "network": "The steps were listed by rule: the loss of each ligand, the scissions of small fragments, chosen transfers of H and of ligands, and the ways to volatile products. A step outside that list may be faster. A metal complex or silane that any of our cycles doses is taken only in the pose in which it lands, even where a step makes it on the face. Some have a form that is lower by 0.2 to about 2 eV, so such a step can be far too slow.", "rates": "Harmonic transition-state theory, on the adsorbates' own modes less a saddle's lowest, with those under 50 cm⁻¹ raised to that, and ideal gases with their full entropy. There's no tunnelling, and equivalent paths count once. Diffusion and a molecule's landing in its adsorbed state are assumed to have no barrier. An atom joins or leaves a solid, with no barrier, as a bare adatom. On a flat face a lone one usually lies well above the solid, so the last ligand may leave more easily at a real step or island. A metal atom can also do so with one of the face's O, as at a kink, and in a further run with one halogen. Either can give etching, which may or may not be real. Where DFT's layers of a compound film's own elements, or of Al or Zn, gather into islands, atoms also pass straight between those and the solids, which can speed etching as well as growth, though a step's values are a lone adatom's. Other atoms first have to leave theirs.", "simulation": "Our own mean-field rate equations, with 15 sites a nm² and nothing fitted to measurements, ran from the clean face for up to 100 cycles. Residues can go on building up for thousands, so even a growth that isn't marked as still changing may later fall, or stop. By-products never return, one with a metal, Si or B but no C or H leaves no faster than its vapour pressure in that functional allows (where it isn't also a reactant, and the calculated solids and 100 Pa of O2 can make it up; RPBE's is often many powers of ten above the others', and can give false etching), and the face keeps its structure. In a cycle, residues stay on top and block the face, and a solid that their chemical potentials favour is only noted. The precursor was also run by itself, on the steps that all its cycles on this face share, and once more with its metal's carbides, nitrides, oxides and phosphides free to grow and one atomic layer of the film within reach. Any carbon of its own can also become graphite, with no barrier, in a third such run, and in no other. In those three its own O, and its N except on a nitride, are crowded as its other fragments are. No other solid has a surface of its own, so the model can miss the growth of an oxide that ends a real window. The cycles ended sooner only where they repeated exactly, or were very slow to integrate. Any others are marked as still changing if their deposit varied by over 5% plus 0.005 atoms a nm² in the last 30, unless they swing. A swing's mean can depend on the time steps. The metal and each calculated compound of the film's two elements can grow, with no barrier to nucleation or to mixing, though a bare metal atom reaches a compound only through its pure solid, and one atomic layer of the earlier film can react in each cycle, or in the whole of a reactant's run by itself. Many windows rest on that depth. Si or B that nothing takes up stays adsorbed, so its dose limits itself by assumption. Bare foreign adatoms that are under 1e-20 a site name no solid, unless the face also holds islands of them, or bare carbon chains.", "crowding": "A fragment's binding weakens as in DFT's layers of it, or of one with the same two or more atoms other than H, and steeply beyond the densest, which a small cell can make too sharp for a large ligand. Any other, and NH3, is raised by the layer's spreading pressure times its van der Waals footprint, and if it's volatile by at most its binding. Any attraction in DFT's layers is left out, unless single atoms gather into islands. A gas with a calculated vapour pressure counts as volatile above 1e-4 Pa, a sharp switch that can itself start or stop the growth. Only this cycle's own layers lend their curves, so another cycle on this face may crowd the same fragment differently. A molecule that may lie on top of the layer takes almost no room, so one that evaporates slowly can pile up past a layer. A metal complex's saddle is raised as its reactants are, and any other by the mean of its two sides. There are no hydrogen bonds between unlike species, so NH3 and H2O are hindered too much. In 5678 of our rev-vdW-DF2 calculations of a fragment or a saddle in a layer of another, made after this rule was chosen, the mean rise was 0.52 eV, and 0.80 eV by this rule, whose mean error was 0.50 eV (77% of the rises' mean size). 40% of those layers were of O, CO, Cl or F, and 75% on pure metals. A full layer can jam, since a step's products need their whole size in it, which can give a false lack of growth. Growth can be very sensitive to those sizes: making one residue 7% smaller cut one cycle's a hundredfold, and giving fragments that differ only in H their own sizes, in place of one, moved some onsets by over 200 K, in several functionals alike. The model also assumes that H crowds only H, that bare metal atoms crowd only each other, that a co-reactant's own O, N, halogen, Si, B, Al or Zn species crowd only each other (but for O beside a halide or oxide precursor), and that all the rest crowd each other. In DFT's layers those groups do crowd each other. The assumption stands in for a real layer's defects and for reactions on top of it, so the groups' amounts can add up to more than a real face holds. One further run has a single group."}, "checks_against_measurements": ["This model missed our pass mark against published processes (70% of each outcome right, and temperatures within 50 K, better than guessing their median and 75% in order). So did an earlier version, whose cases guided its changes. It ran at its own doses, on flat faces, and is fitted to no case, but wasn't built blind to any. Growth counted, self-limited or not, at any temperature that the paper tried, unless one foreign solid stayed favoured. The figures are rev-vdW-DF2's. Its new cases are too few for a pass. Of 6 processes that grew the metal, it grew it in 3, but all of those are just old cases with one more dose. In 6 that grew an oxide or a nitride, it grew no metal, but nothing else either. For 7 precursors, its temperatures of decomposition were a mean 219 K from the published ones (42% of the absolute temperature; +162 K with its sign), or 120 K (23%; +40 K) if their carbon can become graphite, against 85 K for guessing their median. Many of the published ones are only upper bounds, and one is disputed. On the old cases, which are no test of the changes, it grew the metal in 19 of the 24 that did (RPBE in 4, and rev-vdW-DF2 in 2 if every adsorbate crowds every other), and wrongly in 3 of the 11 that didn't. It was off by 78 K (16%; +58 K) in 18 lowest reported temperatures of growth, against 47 K for guessing, and by 267 K (50%; +255 K) in 8 of decomposition, or 126 K (24%; +37 K) with graphite, against 86 K. Temperatures outside 50 to 650 °C count as those ends, and without graphite 9 of the 15 precursors didn't decompose below 650 °C. Most of the processes that grew the metal burn the ligands of Ru, Rh or Ir, and none confirms the model's growth from a chloride, or of a silicide or an aluminide.", "Against the tabulated enthalpies of 26 whole reactions of 12 precursors (halides, carbonyls and RuO₄), for each molecule of precursor, the mean absolute error was 1.57 eV (47% of the mean size) in rev-vdW-DF2, 1.59 (47%) in r²SCAN+rVV10, 1.94 (57%) in optB88-vdW and 1.76 (52%) in RPBE. Every one was too far uphill in every method, so the methods' spread doesn't show this error. VASP repeated three of them in all but RPBE, and was a further 0.05 to 0.36 eV uphill (2% to 13% of the error). In rev-vdW-DF2, 93 differences between them of over 0.3 eV (5.1 on average) were 15% off, and 95% had the right sign. So rev-vdW-DF2 missed our pass mark (0.5 eV and 15%). For 3 that burn two precursors' ligands, the mean absolute error was 5.53 eV (8.9% of the mean size) in rev-vdW-DF2, 4.46 (7.1%) in r²SCAN+rVV10, 5.67 (9.1%) in optB88-vdW and 4.88 (7.8%) in RPBE. So rev-vdW-DF2 missed our pass mark (the same).", "Against 15 barriers of small molecules on Ru, Rh, Ir and NiAl, derived from measurements (three are those of functionals that match molecular beams, one of them RPBE), the mean absolute error was 0.41 eV (46% of the mean size) in rev-vdW-DF2, 0.50 (55%) in r²SCAN+rVV10, 0.35 (39%) in optB88-vdW and 0.16 (18%) in RPBE. On average rev-vdW-DF2 put the 7 from the gas 0.56 eV (77%) too low, the 5 splittings on the surface 0.29 eV (31%) too low and the 3 recombinations 0.28 eV (22%) too high. In rev-vdW-DF2, 29 differences between them of over 0.2 eV (0.87 on average) were 58% off, and 86% had the right sign. So rev-vdW-DF2 missed our pass mark (0.2 eV and 25%, with differences under 50% off and 85% right in sign). RPBE met it. Trends between faces are barely tested. No measured case had a halogen, a precursor or a large ligand, or was on Mo or a silicide.", "Against 9 binding energies of H, O and small molecules on Ru, Rh and Ir, derived from measurements, the mean absolute error was 0.33 eV (29% of the mean size) in rev-vdW-DF2, 0.49 (43%) in r²SCAN+rVV10, 0.33 (29%) in optB88-vdW and 0.29 (25%) in RPBE. In rev-vdW-DF2, all of them were too strong. RPBE's error is mostly that of NH₃ and two alkanes, which it binds too weakly or not at all. In rev-vdW-DF2, 7 differences between them of over 0.2 eV (0.61 on average) were 25% off, and 100% had the right sign. So rev-vdW-DF2 missed our pass mark (0.2 eV and 25%, with differences under 50% off and 85% right in sign). Trends between faces are barely tested. No measured case had a halogen, a precursor or a large ligand, or was on Mo or a compound."], "this_network": {"fragments": 51, "steps": {"with a saddle": 73, "with no saddle on their lowest proposed path": 4, "with an estimated top": 2, "dropped, since a fragment of theirs falls apart by itself": 1}, "layers": 9}, "how_steps_are_given": "Each functional's list is the reaction energy and the barrier (electronic, in eV), and log10 of the rate constant per second at 200, 300 and 400 °C. All are for the bare face, and count from reactants that lie apart, so crowding changes them. A rate is the constant times each reactant's coverage, and a landing's is for one site at its dose's pressure. The bonds and the prefactor are rev-vdW-DF2's, and the prefactor goes with the electronic barrier at 300 °C. The lists of fastest steps rank only scissions, chosen transfers and desorption, and not additions or most other reverse steps, which may be faster.", "cycle": {"simulation": "rev-vdW-DF2's at 575 °C", "outcome": "self-limited growth, off the film's composition, with solid SiO2 favoured", "its last cycle's balance for each Mo atom, to two figures, without traces but with side reactions, which an endless supply of gas can make huge": "MoO2Cl2(g) + 1.7 Si3H8(g) → MoSi2(s) + SiCl2(g) + 2 SiO(g) + 6.7 H2(g)", "route": "One closed route along that cycle's net flows, for one unit of MoSi2. Others run beside it, so its net reaction needn't be the balance.", "net": {"reaction": "MoO2Cl2(g) + 5/3 Si3H8(g) → MoSi2(s) + SiCl2(g) + 2 SiO(g) + 20/3 H2(g)", "electronic energy, and free energy at 200, 300 and 400 °C with each gas at 1 bar, in eV": {"rev-vdW-DF2": [0.85, -3.24, -4.01, -4.78], "r²SCAN+rVV10": [1.76, -2.33, -3.09, -3.87], "optB88-vdW": [1.34, -2.74, -3.51, -4.28], "RPBE": [1.64, -2.45, -3.21, -3.99]}, "agreement": "The functionals agree on the sign at 300 °C, where they differ by up to 0.92 eV, or 27% of its mean size.", "by_other_methods": {"about": "Enthalpy at 298 K, partly from measurement. The gases and the solid's free atoms are in each method, in Gaussians, with rev-vdW-DF2's vibrations. The atoms condense by their elements' measured enthalpies of sublimation (CRC Handbook, 2000), and a compound forms from its elements in rev-vdW-DF2. It has no spin–orbit coupling, whose lowering of a heavy atom would put deposition further downhill. No rate or simulation uses it. Against the tabulated enthalpies of 12 reductions of gaseous halides and oxides by H₂, the mean absolute error was 0.46 eV (20% of the mean size) in ωB97M-V, 0.55 (23%) in ωB97M(2) and 0.35 (15%) in CCSD(T). So ωB97M-V missed our pass mark (0.5 eV and 15%). On the 26 reactions by which the slabs' methods were checked, the mean absolute error was 0.72 eV (21% of the mean size) in ωB97M-V, 0.85 (25%) in ωB97M(2) and 0.32 (9.4%) in CCSD(T). On the 3 that burn ligands, the mean absolute error was 1.68 eV (2.7% of the mean size) in ωB97M-V, 1.68 (2.7%) in ωB97M(2) and 0.32 (2.1%) in CCSD(T) (on the 1 that gave a value). No scored case had Rh or Ir.", "enthalpy_at_25_°C_eV": {"CCSD(T)": -0.61, "ωB97M-V": -1.05, "ωB97M(2)": -0.14}}}, "doses": [{"dose": "MoO2Cl2", "sum": "8/7 MoSi2(s) + MoO2Cl2(g) → 3/7 Mo5Si3(s) + SiCl2(g) + 2 O*", "steps": [{"step": "MoO2Cl2(g) → MoO2Cl2*", "rev-vdW-DF2": [-2.97, 0.0, 3.8, 3.7, 3.7], "r²SCAN+rVV10": [-3.19, 0.0, 3.8, 3.7, 3.7], "optB88-vdW": [-2.95, 0.0, 3.8, 3.7, 3.7], "RPBE": [-0.97, 0.0, 3.8, 3.7, 3.7]}, {"step": "MoO2Cl2* → MoO2Cl* + Cl*", "rev-vdW-DF2": [-0.13, 0.3, 9.6, 10.2, 10.6], "r²SCAN+rVV10": [-0.15, 0.3, 9.7, 10.2, 10.6], "optB88-vdW": [-0.12, 0.32, 9.4, 10.0, 10.5], "RPBE": [-0.59, 0.0, 12.9, 12.9, 12.9], "bonds_at_the_saddle": "Mo–Cl 3.25 Å", "log10_prefactor": 12.8}, {"step": "MoO2Cl* → MoO2* + Cl*", "rev-vdW-DF2": [-0.09, 0.36, 9.1, 9.8, 10.2], "r²SCAN+rVV10": [0.0, 0.44, 8.3, 9.1, 9.6], "optB88-vdW": [-0.08, 0.35, 9.2, 9.8, 10.3], "RPBE": [-0.13, 0.45, 8.1, 8.9, 9.5], "bonds_at_the_saddle": "Mo–Cl 3.69 Å", "log10_prefactor": 12.9}, {"step": "MoO2* → MoO* + O*", "rev-vdW-DF2": [0.81, 1.22, 0.1, 2.4, 3.9], "r²SCAN+rVV10": [0.9, 1.28, -0.5, 1.9, 3.5], "optB88-vdW": [0.82, 1.21, 0.2, 2.4, 4.0], "RPBE": [0.94, 1.32, -1.0, 1.4, 3.1], "bonds_at_the_saddle": "Mo–O 2.89 Å", "log10_prefactor": 13.1}, {"step": "MoO* → Mo(s) + O*, as at a kink, with no saddle by assumption", "reaction_energy_eV": {"rev-vdW-DF2": -0.57, "r²SCAN+rVV10": -0.6, "optB88-vdW": -0.57, "RPBE": -0.37}}, {"step": "SiCl2* → SiCl2(g)", "rev-vdW-DF2": [2.38, 2.38, -7.2, -3.0, -0.1], "r²SCAN+rVV10": [2.67, 2.67, -10.4, -5.6, -2.3], "optB88-vdW": [2.33, 2.33, -6.7, -2.6, 0.3], "RPBE": [1.65, 1.65, 0.5, 3.3, 5.3], "log10_prefactor": 17.9}, {"step": "SiCl* + Cl* → SiCl2*", "rev-vdW-DF2": [-0.01, 0.41, 8.0, 8.8, 9.3], "r²SCAN+rVV10": [0.02, 0.48, 7.3, 8.2, 8.8], "optB88-vdW": [-0.05, 0.39, 8.2, 9.0, 9.5], "RPBE": [0.03, 0.33, 8.8, 9.5, 9.9], "bonds_at_the_saddle": "Cl–Si 2.25 Å", "log10_prefactor": 12.4}, {"step": "5/7 MoSi2(s) → 1/7 Mo5Si3(s) + Si*", "times": "3", "reaction_energy_eV": {"rev-vdW-DF2": 0.2, "r²SCAN+rVV10": 0.25, "optB88-vdW": 0.17, "RPBE": 0.26}}, {"step": "1/2 Mo(s) + Si* → 1/2 MoSi2(s)", "times": "2", "reaction_energy_eV": {"rev-vdW-DF2": -0.33, "r²SCAN+rVV10": -0.4, "optB88-vdW": -0.3, "RPBE": -0.4}}, {"step": "Cl* + Si* → SiCl*", "rev-vdW-DF2": [0.14, 0.37, 8.5, 9.2, 9.6], "r²SCAN+rVV10": [0.07, 0.43, 7.8, 8.7, 9.2], "optB88-vdW": [0.07, 0.35, 8.7, 9.4, 9.8], "RPBE": [-0.12, 0.26, 9.6, 10.1, 10.5], "bonds_at_the_saddle": "Si–Cl 2.30 Å", "log10_prefactor": 12.5}]}, {"dose": "Si3H8", "sum": "3/7 Mo5Si3(s) + 5/3 Si3H8(g) + 2 O* → 15/7 MoSi2(s) + 2 SiO(g) + 20/3 H2(g)", "steps": [{"step": "Si3H8(g) → Si3H8*", "times": "5/3", "rev-vdW-DF2": [-2.16, 0.0, 4.9, 4.9, 4.8], "r²SCAN+rVV10": [-2.26, 0.0, 4.9, 4.9, 4.8], "optB88-vdW": [-1.95, 0.0, 4.9, 4.9, 4.8], "RPBE": [-0.95, 0.0, 4.9, 4.9, 4.8]}, {"step": "Si3H8* → SiH3SiH2SiH2* + H*", "times": "5/3", "rev-vdW-DF2": [-0.06, 0.17, 11.9, 12.2, 12.4], "r²SCAN+rVV10": [-0.14, 0.2, 11.6, 12.0, 12.2], "optB88-vdW": [0.04, 0.17, 12.0, 12.2, 12.4], "RPBE": [-0.05, 0.17, 11.9, 12.2, 12.4], "bonds_at_the_saddle": "Si–H 2.36 Å", "log10_prefactor": 13.7}, {"step": "SiH3SiH2SiH2* → SiH3SiH2* + SiH2*", "times": "5/3", "note": "In DFT further bonds parted beyond its top.", "rev-vdW-DF2": [-0.96, 0.3, 9.3, 9.8, 10.1], "r²SCAN+rVV10": [-1.04, 0.24, 10.1, 10.4, 10.6], "optB88-vdW": [-0.83, 0.47, 7.6, 8.3, 8.9], "RPBE": [-0.8, 0.47, 7.5, 8.3, 8.9], "bonds_at_the_saddle": "Si–Si 2.68 Å", "log10_prefactor": 12.5}, {"step": "SiH3SiH2* → SiH2* + SiH3*", "times": "5/3", "rev-vdW-DF2": [-0.24, 0.4, 8.7, 9.5, 10.0], "r²SCAN+rVV10": [-0.28, 0.42, 8.6, 9.4, 9.9], "optB88-vdW": [-0.19, 0.39, 8.8, 9.6, 10.1], "RPBE": [-0.2, 0.42, 8.6, 9.4, 9.9], "bonds_at_the_saddle": "Si–Si 3.31 Å", "log10_prefactor": 13.0}, {"step": "SiH3* → SiH2* + H*", "times": "5/3", "rev-vdW-DF2": [0.09, 0.1, 11.9, 12.1, 12.3], "r²SCAN+rVV10": [0.13, 0.13, 11.4, 11.7, 12.0], "optB88-vdW": [0.1, 0.1, 11.8, 12.0, 12.2], "RPBE": [0.14, 0.14, 11.3, 11.6, 11.9], "bonds_at_the_saddle": "Si–H 2.32 Å", "log10_prefactor": 13.0}, {"step": "SiH2* → SiH* + H*", "times": "5", "rev-vdW-DF2": [0.23, 0.23, 10.7, 11.2, 11.5], "r²SCAN+rVV10": [0.19, 0.19, 11.1, 11.5, 11.8], "optB88-vdW": [0.29, 0.29, 10.1, 10.6, 11.1], "RPBE": [0.28, 0.28, 10.1, 10.7, 11.1], "bonds_at_the_saddle": "Si–H 2.43 Å", "log10_prefactor": 13.2}, {"step": "SiH* → Si* + H*", "times": "5", "rev-vdW-DF2": [0.02, 0.29, 10.3, 10.8, 11.1], "r²SCAN+rVV10": [0.04, 0.39, 9.2, 9.9, 10.3], "optB88-vdW": [0.14, 0.35, 9.6, 10.2, 10.6], "RPBE": [0.16, 0.37, 9.5, 10.1, 10.5], "bonds_at_the_saddle": "Si–H 1.86 Å", "log10_prefactor": 13.3}, {"step": "1/7 Mo5Si3(s) + Si* → 5/7 MoSi2(s)", "times": "3", "reaction_energy_eV": {"rev-vdW-DF2": -0.2, "r²SCAN+rVV10": -0.25, "optB88-vdW": -0.17, "RPBE": -0.26}}, {"step": "Si* + O* → SiO*", "times": "2", "rev-vdW-DF2": [-0.15, 0.57, 6.6, 7.7, 8.4], "r²SCAN+rVV10": [-0.24, 0.6, 6.3, 7.4, 8.2], "optB88-vdW": [-0.15, 0.57, 6.5, 7.6, 8.4], "RPBE": [-0.25, 0.67, 5.5, 6.8, 7.6], "bonds_at_the_saddle": "O–Si 2.29 Å", "log10_prefactor": 12.7}, {"step": "SiO* → SiO(g)", "times": "2", "rev-vdW-DF2": [2.7, 2.7, -11.7, -6.8, -3.4], "r²SCAN+rVV10": [3.11, 3.11, -16.1, -10.5, -6.5], "optB88-vdW": [2.52, 2.52, -9.8, -5.3, -2.1], "RPBE": [2.16, 2.16, -6.0, -2.1, 0.6], "log10_prefactor": 16.9}, {"step": "2 H* → H2*", "times": "20/3", "rev-vdW-DF2": [-0.2, 0.04, 13.0, 13.1, 13.1], "r²SCAN+rVV10": [-0.16, 0.1, 13.0, 13.1, 13.1], "optB88-vdW": [-0.27, 0.0, 13.0, 13.1, 13.1], "RPBE": [-0.3, 0.0, 13.0, 13.1, 13.1], "bonds_at_the_saddle": "H–H 1.39 Å", "log10_prefactor": 13.4}, {"step": "H2* → H2(g)", "times": "20/3", "rev-vdW-DF2": [0.38, 0.38, 11.6, 12.2, 12.5], "r²SCAN+rVV10": [0.45, 0.45, 10.9, 11.5, 12.0], "optB88-vdW": [0.32, 0.32, 12.2, 12.6, 12.9], "RPBE": [0.16, 0.16, 13.0, 13.1, 13.1], "log10_prefactor": 15.5}]}]}, "competing_reactions": {"fastest_steps_of_each_reactant_and_ligand": {"MoO2Cl2*": [{"step": "MoO2Cl2* → MoO2Cl* + Cl*", "values": "as above"}, {"step": "MoO2Cl2* → MoOCl2* + O*", "rev-vdW-DF2": [0.03, 0.72, 5.9, 7.2, 8.2], "r²SCAN+rVV10": [0.09, 0.72, 5.9, 7.3, 8.2], "optB88-vdW": [0.02, 0.7, 6.1, 7.4, 8.3], "RPBE": [-0.2, 0.55, 7.7, 8.7, 9.5], "bonds_at_the_saddle": "Mo–O 2.71 Å", "log10_prefactor": 13.6}, {"step": "MoO2Cl2* + Si* → MoO2Cl* + SiCl*", "rev-vdW-DF2": [0.01, 0.83, 3.7, 5.2, 6.3], "r²SCAN+rVV10": [-0.08, 0.79, 4.1, 5.6, 6.6], "optB88-vdW": [-0.04, 0.82, 3.7, 5.3, 6.3], "RPBE": [-0.71, 0.68, 5.3, 6.6, 7.5], "bonds_at_the_saddle": "Mo–Cl 3.60 Å, Cl–Si 2.19 Å", "log10_prefactor": 12.5}, {"step": "MoO2Cl2* → MoO2Cl2(g)", "rev-vdW-DF2": [2.97, 2.97, -12.4, -7.0, -3.3], "r²SCAN+rVV10": [3.19, 3.19, -14.7, -8.9, -4.9], "optB88-vdW": [2.95, 2.95, -12.2, -6.9, -3.2], "RPBE": [0.97, 0.97, 8.9, 10.6, 11.7], "log10_prefactor": 19.1}], "Si3H8*": [{"step": "Si3H8* → SiH3SiH2SiH2* + H*", "values": "as above"}, {"step": "Si3H8* → SiH3SiHSiH3* + H*", "rev-vdW-DF2": [-0.19, 0.43, 9.0, 9.8, 10.3], "r²SCAN+rVV10": [-0.28, 0.39, 9.5, 10.2, 10.7], "optB88-vdW": [-0.1, 0.49, 8.4, 9.2, 9.9], "RPBE": [-0.27, 0.53, 7.9, 8.9, 9.6], "bonds_at_the_saddle": "Si–H 2.11 Å", "log10_prefactor": 13.6}, {"step": "Si3H8* → SiH3SiH2* + SiH3*", "rev-vdW-DF2": [-1.11, 0.46, 7.8, 8.8, 9.4], "r²SCAN+rVV10": [-1.31, 0.47, 7.7, 8.6, 9.3], "optB88-vdW": [-0.89, 0.43, 8.1, 9.0, 9.6], "RPBE": [-1.0, 0.39, 8.6, 9.3, 9.9], "bonds_at_the_saddle": "Si–Si 3.30 Å", "log10_prefactor": 12.8}, {"step": "Si3H8* → Si3H8(g)", "rev-vdW-DF2": [2.16, 2.16, -3.7, 0.3, 3.1], "r²SCAN+rVV10": [2.26, 2.26, -4.7, -0.5, 2.3], "optB88-vdW": [1.95, 1.95, -1.4, 2.2, 4.7], "RPBE": [0.95, 0.95, 9.2, 11.0, 12.1], "log10_prefactor": 19.3}]}, "the_precursor_alone": {"about": "One dose and purge of the precursor on the clean face at 400 °C, in rev-vdW-DF2's simulation.", "gases_given_off_less_taken_up_per_nm2": {"MoO2Cl2(g)": -10, "MoOCl3(g)": 5.8, "SiCl4(g)": 0.6, "MoCl4(g)": 0.014}, "left_on_each_nm2": {"O*": 14, "SiO*": 0.17}, "one_of_its_routes": "MoO2Cl2(g) → 1/3 Mo(s) + 2/3 MoOCl3(g) + 4/3 O*", "steps": [{"step": "MoO2Cl2(g) → MoO2Cl2*", "values": "as above"}, {"step": "MoO2Cl2* → MoO2Cl* + Cl*", "values": "as above"}, {"step": "MoO2Cl* → MoOCl* + O*", "rev-vdW-DF2": [0.12, 0.81, 4.6, 6.1, 7.1], "r²SCAN+rVV10": [0.15, 0.85, 4.2, 5.7, 6.8], "optB88-vdW": [0.12, 0.8, 4.7, 6.2, 7.2], "RPBE": [0.18, 0.99, 2.6, 4.4, 5.7], "bonds_at_the_saddle": "Mo–O 2.42 Å", "log10_prefactor": 13.2}, {"step": "MoOCl* → MoO* + Cl*", "times": "1/3", "rev-vdW-DF2": [0.6, 3.1, 4.7, 5.9], "r²SCAN+rVV10": [0.75, 0.97, 2.0, 3.8, 5.1], "optB88-vdW": [0.62, 0.89, 2.9, 4.6, 5.7], "RPBE": [0.63, 1.02, 1.5, 3.4, 4.7], "bonds_at_the_saddle": "Mo–Cl 3.73 Å", "log10_prefactor": 12.4}, {"step": "MoOCl* + Cl* → MoOCl2*", "times": "2/3", "rev-vdW-DF2": [0.03, 0.17, 10.4, 10.7, 10.9], "r²SCAN+rVV10": [0.09, 0.21, 9.9, 10.3, 10.6], "optB88-vdW": [0.02, 0.16, 10.5, 10.8, 11.0], "RPBE": [0.2, 0.41, 7.8, 8.5, 9.1], "bonds_at_the_saddle": "Mo–Cl 2.75 Å", "log10_prefactor": 12.2}, {"step": "MoOCl2* + Cl* → MoOCl3*", "times": "2/3", "rev-vdW-DF2": [0.19, 0.33, 8.8, 9.4, 9.9], "r²SCAN+rVV10": [0.18, 0.35, 8.6, 9.3, 9.7], "optB88-vdW": [0.19, 0.31, 9.0, 9.6, 10.0], "RPBE": [0.49, 0.49, 7.0, 8.0, 8.7], "bonds_at_the_saddle": "Mo–Cl 3.65 Å", "log10_prefactor": 12.4}, {"step": "MoOCl3* → MoOCl3(g)", "times": "2/3", "rev-vdW-DF2": [3.24, 3.24, -13.8, -8.0, -3.9], "r²SCAN+rVV10": [3.25, 3.25, -13.9, -8.0, -4.0], "optB88-vdW": [3.18, 3.18, -13.2, -7.4, -3.4], "RPBE": [1.2, 1.2, 8.0, 10.0, 11.4], "log10_prefactor": 20.5}, {"step": "MoO* → Mo(s) + O*, as at a kink, with no saddle by assumption", "times": "1/3", "values": "as above"}]}, "by_thermodynamics": {"about": "Each reactant's most favourable overall reaction by itself or with the film, whatever its rate, among the calculated solids and this network's gases, by rev-vdW-DF2's free energy at 300 °C.", "MoO2Cl2": {"reaction": "Mo3Si(s) + MoO2Cl2(g) → MoCl2(s) + SiO2(s) + 3 Mo(s)", "electronic energy, and free energy at 200, 300 and 400 °C with each gas at 1 bar, in eV": {"rev-vdW-DF2": [-3.62, -2.4, -2.17, -1.94], "r²SCAN+rVV10": [-4.18, -2.96, -2.73, -2.5], "optB88-vdW": [-4.03, -2.81, -2.58, -2.35], "RPBE": [-2.01, -0.79, -0.56, -0.33]}, "agreement": "The functionals agree on the sign at 300 °C, where they differ by up to 2.17 eV, or 108% of its mean size."}, "Si3H8": {"reaction": "15/4 Mo3Si(s) + Si3H8(g) → 9/4 Mo5Si3(s) + 4 H2(g)", "electronic energy, and free energy at 200, 300 and 400 °C with each gas at 1 bar, in eV": {"rev-vdW-DF2": [-2.97, -4.46, -4.73, -5.01], "r²SCAN+rVV10": [-3.02, -4.5, -4.78, -5.05], "optB88-vdW": [-2.47, -3.95, -4.23, -4.51], "RPBE": [-2.47, -3.95, -4.23, -4.51]}, "agreement": "The functionals agree on the sign at 300 °C, where they differ by up to 0.55 eV, or 12% of its mean size."}}, "decomposition_in_the_gas": {"method": "Single points in Gaussian bases in our DFT code, on PBE0-D3(BJ) structures, for the single steps that a search with the learned potential OrbMol-v2 found likeliest. Saddles have transition-state theory's rates, and bonds that break without one a ceiling, from rejoining at every collision. The rates are for 10 Pa of the vapour in 100 Pa of N2, and are forward ones alone, so less is lost where the products rejoin. Surfaces, chains and routes of several steps aren't counted, and can be far faster. Against 5 measured rates of silanes' and aluminium alkyls' eliminations at high pressure, the rates were off by a mean factor of 18.1 in ωB97M-V, 19.8 in PBE0-D3(BJ) and 86.0 in r²SCAN-D4. As free-energy barriers, in ωB97M-V, 8 differences between them of over 0.2 eV (0.68 on average) were 29% off, and 100% had the right sign. So ωB97M-V missed our pass mark (tenfold, with differences under 50% off and 85% right in sign). No transition metal's rate was checked, nor the slowing at low pressure. These rates aren't in the simulation.", "MoO2Cl2": {"fastest_at_400_°C": "MoO2Cl2 → MoO2Cl + Cl", "log10 of a ceiling on the calculated channels' forward rate per second at 200, 300 and 400 °C": {"ωB97M-V": [-27.8, -20.4, -15.4], "PBE0-D3(BJ)": [-28.8, -21.3, -16.1], "r²SCAN-D4": [-30.6, -22.7, -17.2], "ωB97M(2)": [-29.0, -21.4, -16.2], "CCSD(T)": [-27.8, -20.5, -15.4]}}, "Si3H8": {"fastest_at_400_°C": "Si3H8 → SiH3SiH + SiH4", "log10 of a ceiling on the calculated channels' forward rate per second at 200, 300 and 400 °C": {"ωB97M-V": [-6.4, -2.3, 0.6], "PBE0-D3(BJ)": [-8.8, -4.2, -1.2], "r²SCAN-D4": [-8.9, -4.2, -1.1], "ωB97M(2)": [-6.9, -2.7, 0.2], "CCSD(T)": [-7.0, -2.7, 0.2]}}}}, "simulated_growth": {"about": "Simulated every 25 °C. Growth is the metal's atoms a nm² in the last cycle, and counts from 0.15. It's unlimited, as in chemical vapour deposition, if it's over 30 or if a dose of the precursor by itself still deposits over a quarter as much after 200 to 1,900 s of it, on the shared steps, which lack any traps or routes that this cycle's add. That deposit may then still be changing, by tenfold or more. What one reactant deposits otherwise is named at about that share, and etching is a net loss of the metal. Such rates assume an endless supply of gas. Self-limited growth needn't be saturated, since the cycle may clear the residues that stop a reactant by itself. A window is where growth is self-limited, the metal's share of the deposit is within 9 at.% of the film's, the precursor doesn't go on depositing with its residues, and no foreign solid is named. One is named only if it's favoured at the end of every dose (in unlimited growth, of the precursor's), among the elements and the incomplete set of compounds, nearly all binary, that were calculated. The face also has to hold over one atom a nm² of each of its foreign elements, even if only in whole ligands, so a solid may be favoured within a window too. Of several, the one that gains most for each of its atoms is named, though another may be more stable. All four functionals put every checked deposition from a halide, a carbonyl or RuO4 too far uphill, by about half of its enthalpy's mean size, so a lack of growth, or etching, may be false even where they agree.", "doubt": "SiO leaves as fast as its vapour pressure in the model allows at 550 to 650 °C in rev-vdW-DF2; 550 to 650 °C in optB88-vdW; 425 to 550 °C in RPBE. That rate is an upper bound, and the pressure can be several powers of ten off, so any etching, onset or end of growth there is unsure. Near or below the simulated amounts of O*, DFT's layers rebuild the face or react, so their saturation is unsure, and a real face may go on reacting.", "rev-vdW-DF2": {"outcomes": {"50 to 550 °C": "no growth of Mo3Si, with solid SiO2 favoured", "575 to 625 °C": "self-limited growth, off the film's composition, with solid SiO2 favoured", "650 °C": "self-limited growth, off the film's composition, with solid SiO2 favoured; a dose converts or removes nearly all of the main solid within reach, so the amounts may depend on that assumed depth"}, "°C": [100, 150, 200, 250, 300, 350, 400], "Mo in a cycle": [0.015, 0, 0, 0, 0, 0, 0], "Si in a cycle": [0.03, 0, 0, 0, 0, 0, 0], "Mo from the precursor alone": [0.0071, 0, 0, 0, -0.01, 0, 0], "still_changing_in_the_last_cycle": "125 °C", "at_400_°C_where_the_cycles_give_no_growth": {"left_on_each_nm2": {"O*": 15, "SiO*": 5.9, "Si*": 0.25}, "most_limiting_step": "None was found within a few cycles, but making SiO* → SiO(g) ten times faster both ways helps later. Over the last 20 of 200 more cycles the mean growth is 1.1e-06 with that haste, and 6.2e-07 without. No other step was followed so long."}}, "r²SCAN+rVV10": {"outcomes": {"50 to 650 °C": "no growth of Mo3Si, with solid SiO2 favoured"}, "°C": [100, 150, 200, 250, 300, 350, 400], "Mo in a cycle": [0, 0, 0, 0, 0, 0, 0], "Si in a cycle": [0.0095, 0, 0, 0, 0, 0, 0], "Mo from the precursor alone": [0, 0.028, 0, 0, 0, 0, 0], "still_changing_in_the_last_cycle": "125 to 150 °C", "earlier_cycles_that_did_grow_where_the_last_doesn't,_if_ten_or_more": {"175 °C": 10}, "at_400_°C_where_the_cycles_give_no_growth": {"left_on_each_nm2": {"O*": 15, "SiO*": 5.8, "Si*": 0.4}, "most_limiting_step": "The face is still slowly filling with O, of which the doses remove less than they bring."}}, "optB88-vdW": {"outcomes": {"50 to 550 °C": "no growth of Mo3Si, with solid SiO2 favoured", "575 to 625 °C": "self-limited growth, off the film's composition, with solid SiO2 favoured", "650 °C": "self-limited growth, off the film's composition, with solid SiO2 favoured; a dose converts or removes nearly all of the main solid within reach, so the amounts may depend on that assumed depth"}, "°C": [100, 150, 200, 250, 300, 350, 400], "Mo in a cycle": [0.0099, 0, 0, 0, 0, 0, 0], "Si in a cycle": [0.02, 0, 0, 0, 0, 0, 0], "Mo from the precursor alone": [0.008, 0, 0, 0, 0, 0, 0], "still_changing_in_the_last_cycle": "125 °C", "earlier_cycles_that_did_grow_where_the_last_doesn't,_if_ten_or_more": {"125 °C": 11}, "at_400_°C_where_the_cycles_give_no_growth": {"left_on_each_nm2": {"O*": 15, "SiO*": 5.9, "Si*": 0.1}, "most_limiting_step": "The face is still slowly filling with O, of which the doses remove less than they bring."}}, "RPBE": {"outcomes": {"50 to 425 °C": "no growth of Mo3Si, with solid SiO2 favoured", "450 to 475 °C": "self-limited growth, off the film's composition, with solid SiO2 favoured", "500 to 600 °C": "self-limited growth, off the film's composition; a dose converts or removes nearly all of the main solid within reach, so the amounts may depend on that assumed depth", "625 to 650 °C": "etching; a dose converts or removes nearly all of the main solid within reach, so the amounts may depend on that assumed depth"}, "°C": [100, 150, 200, 250, 300, 350, 400], "Mo in a cycle": [0, 0.01, 0, 0, 0, 0, 0.022], "Si in a cycle": [0, 0.021, 0, 0, 0, 0, 0.044], "Mo from the precursor alone": [0, 0, 0, 0, 0, 0, -0.032], "still_changing_in_the_last_cycle": "150 °C", "earlier_cycles_that_did_grow_where_the_last_doesn't,_if_ten_or_more": {"150 °C": 15, "175 °C": 10}, "at_400_°C_where_the_cycles_give_no_growth": {"left_on_each_nm2": {"O*": 12, "SiO*": 5.9}, "most_limiting_step": "SiO* → SiO(g), in the dose and purge of Si3H8. Its barrier on the bare face is 2.16 eV. Made ten times faster both ways, it raises the growth a few cycles later from 0.022 to 0.21, the most of 17 tried that pile up no residue. Over the last 20 of 200 more cycles the mean growth is 0.21 with that haste, and 0.022 without. The gas's vapour pressure may be what limits it."}}, "rev-vdW-DF2, if every adsorbate crowds every other": {"50 to 550 °C": "no growth of Mo3Si, with solid SiO2 favoured", "575 °C": "self-limited growth, off the film's composition, with solid SiO2 favoured; a dose converts or removes nearly all of the main solid within reach, so the amounts may depend on that assumed depth", "600 to 625 °C": "self-limited growth, off the film's composition, with solid SiO2 favoured", "650 °C": "self-limited growth, off the film's composition"}, "rev-vdW-DF2, if a metal atom can join or leave the film with one halogen, as at a kink": {"50 to 550 °C": "no growth of Mo3Si, with solid SiO2 favoured", "575 to 625 °C": "self-limited growth, off the film's composition, with solid SiO2 favoured", "650 °C": "self-limited growth, off the film's composition, with solid SiO2 favoured; a dose converts or removes nearly all of the main solid within reach, so the amounts may depend on that assumed depth"}}, "one_simulated_cycle": {"about": "Cycle 7 of rev-vdW-DF2's simulation at 575 °C, on each nm². Only the largest amounts are given.", "doses": [{"dose": "MoO2Cl2", "gases_given_off_less_taken_up": {"MoO2Cl2(g)": -0.25, "SiCl2(g)": 0.24, "SiO(g)": 0.15, "MoO2Cl(g)": 0.0057}, "left_after_its_purge": {"O*": 15, "SiO*": 5.9}, "change_in_solids": {"MoSi2(s)": -0.29, "Mo5Si3(s)": 0.1}}, {"dose": "Si3H8", "gases_given_off_less_taken_up": {"H2(g)": 1.6, "Si3H8(g)": -0.4, "SiO(g)": 0.32}, "left_after_its_purge": {"O*": 14, "SiO*": 5.9, "Si*": 0.18}, "change_in_solids": {"MoSi2(s)": 0.53, "Mo5Si3(s)": -0.1}}]}, "simulated_window_up_to_400_°C": {"rev-vdW-DF2": "none", "r²SCAN+rVV10": "none", "optB88-vdW": "none", "RPBE": "none", "agreement": "No functional has one.", "rev-vdW-DF2, if every adsorbate crowds every other": "none", "rev-vdW-DF2, if a metal atom can join or leave the film with one halogen, as at a kink": "none"}}